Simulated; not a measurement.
{"title": "H₂O forming from OH and a neighbouring OH, on bare rutile GeO₂(110) (after 2 HF)", "sort": "an anion's removal by a neighbour's proton", "process": "chemical etching, by neutral molecules or atoms in a vacuum, with no ions, light or solvent", "equation": "*OH + *OH → *O + H₂O(g)", "notation": "A star marks an atom that is bound to the rest of the solid, a dot a dangling bond, and (g) one molecule or atom in the gas.", "surface": "bare rutile GeO₂(110). The surface had already been through *Ge + *O + HF(g) → *Ge–F + *O–H. Then came *Ge + *O + HF(g) → *Ge–F + *O–H. Each earlier step gave the lowest such product that a search found, whatever its barrier. Their halogens were then tried in other places nearby, which gave no form over 0.1 eV lower.", "series": [{"series": "An anion takes a neighbour's proton and leaves (the earlier steps: 2 × HF)", "what_changes": "the surface and its site", "here": "bare rutile GeO₂(110); OH"}], "method": {"slab": "The slab was cut from the bulk crystal, with 4 trilayers, of which the lowest 2 are held. Its back is bare and relaxed. For this record DFT relaxed all but the 72 held atoms of the slab's 148 (Ge₄₈H₂O₉₆F₂), in a periodic cell of 10.62 by 10.62 Å at 72° (1.07 nm²) that is 25 Å high. The cell's sides and the held atoms' places were set beforehand, with our DFT code, another plane-wave PAW code.", "dft": "Plane-wave PAW DFT in VASP 6.6.1, with a cutoff of 500 eV, the Γ point alone, Gaussian smearing of 0.01 eV and a dipole correction. Each gas is one molecule in a box, at the same cutoff. The PAW datasets are VASP's F_GW_new, Ge_d, H_GW and O_GW_new, whose projectors are applied in real space on slabs. Structures were converged on r²SCAN+rVV10's own forces, to 0.03 eV/Å unless a doubt says otherwise, by our optimiser, in which a learned potential only chooses the next point. Each energy is then a single point from a fresh start, with its total moment held at a whole number. Where a closed shell on a slab had orbitals that polarise easily, or a narrow gap, a start with opposed moments was tried too, and a triplet if that won, if the gap was narrow or, in r²SCAN+rVV10, if one atom had filled and empty levels close together. A molecule with a small gap was tried at other total moments. Other methods began from r²SCAN+rVV10's moments, and on a slab kept an open shell's total. The lowest state is given, and that search can miss a lower one. The values in HSE06-D3(BJ), rev-vdW-DF2 and RPBE are such single points on r²SCAN+rVV10's structures, and not those methods' own minima or saddles. RPBE has no dispersion term, so can put a state that dispersion binds, as it does a large adsorbed molecule, far too high. Short launches in RPBE start each run, seed its spins, and print the charges of r²SCAN+rVV10's orbitals, which they then hold still. Their energies and forces, of which VASP can warn, aren't used. HSE06's exact exchange is on VASP's coarser grid (PRECFOCK = Fast), which by an estimate puts about 1% of such cases off by 0.02 to 0.05 eV, or over 10% of a small value.", "search": "Paths were searched with the potential PET-MAD (PET-MAD-S 1.6, learned from r²SCAN without spin), with D3(BJ) added. From 2 choices of reacting atoms it relaxed 96 poses with the bonds half made, tried to climb from 2 of them to saddles, and drove the bonds from 10 other starts, and found 12 paths, repeats included. 2 of the lowest paths were then tried in DFT. The record gives the lowest, preferring those without side reactions. Each saddle has a negative curvature in DFT, and was followed down on both sides. A lower path, or another reaction altogether, may exist. Beside those counts, a second search from 22 new starts, with another learned potential, offered DFT one further path. The path that is given came from it. The lowest product was also sought by a second search, from new starts.", "zero_point_terms": "They are harmonic, from the vibrations of 15 atoms at and around the reacting bonds, with all the others held. DFT's are from central differences of 0.03 Å, which soften the turning of an X–H, so that a free H₂'s or HF's reads up to about 200i cm⁻¹. "}, "known_errors": ["This sort of step hasn't been checked against measurements. Where 17 saddles from the same search were set against experiments, mostly for small molecules on silicon and metals, r²SCAN+rVV10's energy from the gas was off by 0.38 eV on average (70% of their mean size), and too low in 16. These checks, and any counts of repeated searches, are from calculations in our DFT code, another code. The quickest 26 of 28 steps that were searched afresh in both codes had the same sort of outcome, though in one a search found only a part of the path. Their r²SCAN+rVV10 barriers and other energies differed by a mean 0.018 eV (under 2%), and by at most 0.05 eV but for two reaction energies (0.13 and 0.28 eV), whose searches probably found different products. The other 2 weren't compared.", "In a random 44 steps with a whole barrier, a harder search from another seed moved that by a mean 0.04 eV (3%), and lowered no highest saddle by over 0.05 eV, but in two it found only a barrier 0.3 or 0.5 eV (5 or 48%) higher. Of eight with a partial or stray path, it lowered one by 1.05 eV (75% of those barriers' mean). Of 11 with no barrier, it gave a saddle in one. ", "Energies are electronic ones, extrapolated to no smearing, with no zero-point, thermal or entropy terms and no spin–orbit coupling. They hold for this slab and coverage, and the slab's size wasn't varied for this case.", "A surface that earlier steps prepared may not be in its lowest form. "], "doubts": ["Binding on this face changes with the number of layers. On the bare slab, split water is bound about 0.1 eV (7%) more weakly than with five or six."], "reacting_bonds": {"mechanism_searched": "A proton moves from OH to OH, which leaves as H₂O.", "site_and_mechanism": "directly", "bonds_to_form": ["O139–H148"], "bonds_to_break": ["O140–H148"], "bonds_free_to_break_or_stay": ["O139–Ge121", "O139–Ge126"]}, "outcome": "One saddle was found on the path. The step's largest rise is from the surface before the step to the products apart.", "values": [{"quantity": "barrier"}, {"quantity": "reverse barrier"}, {"quantity": "largest rise", "definition": "Each method's own largest rise from one state to a later one, between the reactants and the products, among the states that it calculated. In r²SCAN+rVV10 it's from the surface before the step to the products apart. In r²SCAN+rVV10 its surface after the step lies 1.37 eV above the lowest product found, so a better way to the gas may need up to that much less.", "eV": {"r²SCAN+rVV10": 3.45, "HSE06-D3(BJ)": 3.23, "rev-vdW-DF2": 3.02, "RPBE": 2.14}, "agreement": "The slab's 3 methods with dispersion span 0.43 eV, or 12% of r²SCAN+rVV10's value.", "zero_point_term_to_add_eV": {"r²SCAN+rVV10": -0.16}}, {"quantity": "reaction energy", "definition": "The energy of the products apart less that of the surface before the step. It's negative where the step releases energy. The surface after was relaxed from this path's end, and may not be in its lowest form.", "eV": {"r²SCAN+rVV10": 3.45, "HSE06-D3(BJ)": 3.23, "rev-vdW-DF2": 3.02, "RPBE": 2.14}, "agreement": "The slab's 3 methods with dispersion agree on the sign, and span 0.43 eV, or 12% of r²SCAN+rVV10's value. RPBE, without dispersion, has the same sign as r²SCAN+rVV10.", "zero_point_term_to_add_eV": {"r²SCAN+rVV10": -0.16}}, {"quantity": "reaction energy to the lowest product found", "definition": "The same equation's energy, to the lowest product of a separate search over sites and conformers, which a learned potential proposed and DFT relaxed. No path to that product was calculated. This case's series take this value. Its route or site: directly. In it Ge121 is bonded to O140, O110, O133, O109, O130 and F147; Ge126 is bonded to O144, O114, O138, O109, O129 and F147; O140 is bonded to Ge121 and Ge122. The lowest product also has Ge115–F145, Ge121–F147 and Ge126–F147 formed, and Ge116–F147 and Ge118–F145 parted, which its energy includes.", "eV": {"r²SCAN+rVV10": 2.08, "HSE06-D3(BJ)": 1.98, "rev-vdW-DF2": 1.77, "RPBE": 1.06}, "agreement": "The slab's 3 methods with dispersion agree on the sign, and span 0.31 eV, or 15% of r²SCAN+rVV10's value. RPBE, without dispersion, has the same sign as r²SCAN+rVV10."}, {"quantity": "reaction energy before anything leaves", "definition": "The energy of the path's end less that of the surface before the step.", "eV": {"r²SCAN+rVV10": 1.4, "HSE06-D3(BJ)": 1.39, "rev-vdW-DF2": 1.23, "RPBE": 1.13}, "agreement": "The slab's 3 methods with dispersion agree on the sign, and span 0.17 eV, or 12% of r²SCAN+rVV10's value. RPBE, without dispersion, has the same sign as r²SCAN+rVV10.", "zero_point_term_to_add_eV": {"r²SCAN+rVV10": -0.04}}, {"quantity": "desorption energy of what leaves", "definition": "The energy of the products apart less that of the path's end. It includes the surface's relaxation afterwards, and no barrier to it was searched for. In r²SCAN+rVV10 its surface after the step lies 1.37 eV above the lowest product found, so a better way to the gas may need up to that much less.", "eV": {"r²SCAN+rVV10": 2.05, "HSE06-D3(BJ)": 1.84, "rev-vdW-DF2": 1.79, "RPBE": 1.01}, "agreement": "The slab's 3 methods with dispersion agree on the sign, and span 0.26 eV, or 13% of r²SCAN+rVV10's value. RPBE, without dispersion, has the same sign as r²SCAN+rVV10.", "zero_point_term_to_add_eV": {"r²SCAN+rVV10": -0.12}}], "states": {"about": "All of these are r²SCAN+rVV10's, unless a key names another method. An atom's number is its place in the cell, and a bonded neighbour is any atom within about 1.3 times the sum of the covalent radii, which at a saddle can be a mere contact. Energies count from the surface before the step, with any arriving gas far away. An imaginary wavenumber is from DFT's curvature along a direction that the optimiser's model gave, so its size is roughly a lower limit. Stiff vibrations are the harmonic ones above 1300 cm⁻¹, of the atoms around the reacting bonds alone. A slab's gap and edges are those of the whole thin slab at its k-points, surface states and underside included, so they aren't the material's own. Where a molecule has no bound empty level, its LUMO is a state of its box. The dipole is the whole cell's, and is positive where its positive end is on top. Bader's charges are from VASP's smooth valence density, in basins that critic2 found, and in tests lay up to 0.23 e from those of our DFT code (about 6% of Si's, and 10% of H's). ", "in_order": [{"state": "the surface before the step", "is": "a minimum", "energy_eV": 0.0, "lengths_Å": {"O139–H148": 3.07, "O140–H148": 0.98, "O139–Ge121": 1.92, "O139–Ge126": 1.95}, "stiff_vibrations_per_cm": [3463, 3473], "bonded_neighbours_Å": {"Ge121": "O133 1.87, O130 1.87, O109 1.88, O110 1.88, O139 1.92, O140 1.92", "Ge126": "O144 1.78, O114 1.88, O129 1.89, O138 1.94, O109 1.95, O139 1.95", "O139": "H146 0.98, Ge121 1.92, Ge126 1.95", "O140": "H148 0.98, Ge121 1.92, Ge122 1.95", "H148": "O140 0.98"}, "bader_charges_e": {"Ge121": 2.58, "Ge126": 2.55, "O139": -1.3, "O140": -1.3, "H148": 0.71}, "gap_eV": {"r²SCAN+rVV10": 2.34, "HSE06-D3(BJ)": 3.58}, "band_edges_from_the_vacuum_eV": {"r²SCAN+rVV10": {"highest_filled": -8.17, "lowest_empty": -5.83}, "HSE06-D3(BJ)": {"highest_filled": -9.07, "lowest_empty": -5.49}}, "dipole_e_Å": 0.06}, {"state": "the path's start", "is": "a minimum", "energy_eV": 0.0, "lengths_Å": {"O139–H148": 3.07, "O140–H148": 0.98, "O139–Ge121": 1.92, "O139–Ge126": 1.95}}, {"state": "the saddle", "is": "a saddle", "energy_eV": 2.2, "lengths_Å": {"O139–H148": 1.27, "O140–H148": 1.23, "O139–Ge121": 1.94, "O139–Ge126": 2.83}, "angles_deg": {"O140–H148–O139": 134, "Ge121–O139–H148": 73, "Ge126–O139–H148": 153}, "imaginary_wavenumber_per_cm": 1374, "stiff_vibrations_per_cm": [1316, 1790, 3421], "bonded_neighbours_Å": {"Ge121": "O110 1.84, O140 1.85, O109 1.88, O130 1.89, O133 1.89, O139 1.94", "Ge126": "O144 1.78, O114 1.79, O129 1.87, O109 1.88, O138 1.92", "O139": "H146 0.99, Ge121 1.94", "O140": "H148 1.23, Ge122 1.85, Ge121 1.85", "H148": "O140 1.23"}, "bader_charges_e": {"Ge121": 2.56, "Ge126": 2.49, "O139": -1.28, "O140": -1.27, "H148": 0.64}, "gap_eV": {"r²SCAN+rVV10": 2.32, "HSE06-D3(BJ)": 3.56}, "dipole_e_Å": -0.1}, {"state": "the path's end", "is": "a minimum", "energy_eV": 1.4, "lengths_Å": {"O139–H148": 0.97, "O140–H148": 3.01, "O139–Ge121": 2.19, "O139–Ge126": 2.22}, "stiff_vibrations_per_cm": [1622, 2486, 3720], "bonded_neighbours_Å": {"Ge121": "O140 1.78, O110 1.82, O130 1.89, O133 1.89, O109 1.91, O139 2.19", "Ge126": "O144 1.78, O114 1.82, O129 1.87, O109 1.90, O138 1.93, O139 2.22", "O139": "H148 0.97, H146 1.04, Ge121 2.19, Ge126 2.22", "O140": "Ge121 1.78, Ge122 1.81", "H148": "O139 0.97"}, "bader_charges_e": {"Ge121": 2.53, "Ge126": 2.52, "O139": -1.31, "O140": -1.21, "H148": 0.68}, "gap_eV": {"r²SCAN+rVV10": 2.33, "HSE06-D3(BJ)": 3.56}, "dipole_e_Å": 0.17}, {"state": "the surface after the step", "is": "a minimum", "bonded_neighbours_Å": {"Ge121": "O140 1.77, O110 1.78, O109 1.88, O130 1.88, O133 1.89", "Ge126": "O144 1.77, O114 1.78, O109 1.87, O129 1.87, O138 1.93", "O140": "Ge121 1.77, Ge122 1.81"}, "bader_charges_e": {"Ge121": 2.48, "Ge126": 2.48, "O140": -1.18}, "gap_eV": {"r²SCAN+rVV10": 2.23, "HSE06-D3(BJ)": 3.47}, "band_edges_from_the_vacuum_eV": {"r²SCAN+rVV10": {"highest_filled": -8.78, "lowest_empty": -6.55}, "HSE06-D3(BJ)": {"highest_filled": -9.68, "lowest_empty": -6.21}}, "dipole_e_Å": -0.34}, {"state": "the leaving gas", "is": "a molecule of H₂O", "lengths_Å": {"O139–H148": 0.96}, "stiff_vibrations_per_cm": [1633, 3776, 3879], "bonded_neighbours_Å": {"O139": "H146 0.96, H148 0.96", "H148": "O139 0.96"}, "bader_charges_e": {"O139": -1.23, "H148": 0.62}, "homo_lumo_gap_eV": {"r²SCAN+rVV10": 7.2, "HSE06-D3(BJ)": 7.96}}]}, "structures": {"about": "Positions in Å of the reacting groups and the atoms that hold them, with the vacuum along +z. The minima and saddles are r²SCAN+rVV10's. The slab is periodic in its plane, so two bonded atoms may be printed a cell apart.", "the path's start": "O109 -0.04 -0.02 15.49; O110 2.36 1.70 15.49; O114 -2.39 -1.66 15.45; Ge121 1.16 0.84 16.65; Ge122 3.56 2.60 16.73; Ge126 -1.24 -0.91 16.74; O129 -0.09 -2.41 16.62; O130 2.32 -0.63 16.67; O133 0.00 2.31 16.67; O138 -2.29 0.72 16.77; O139 0.04 -0.05 17.93; O140 2.29 1.73 17.93; O144 -2.33 -1.67 17.92; H146 0.52 -0.73 18.46; H148 1.81 2.40 18.47", "the saddle": "O109 -0.05 -0.01 15.59; O110 2.37 1.74 15.46; O114 -2.44 -1.67 15.40; Ge121 1.23 0.89 16.63; Ge122 3.53 2.60 16.85; Ge126 -1.32 -0.94 16.60; O129 -0.10 -2.36 16.66; O130 2.32 -0.64 16.59; O133 0.00 2.34 16.69; O138 -2.27 0.72 16.78; O139 0.54 0.29 18.34; O140 2.30 1.72 17.90; O144 -2.33 -1.65 17.88; H146 0.90 -0.59 18.60; H148 1.48 1.10 18.59", "the path's end": "O109 -0.03 0.03 15.59; O110 2.35 1.76 15.42; O114 -2.43 -1.64 15.42; Ge121 1.26 0.95 16.64; Ge122 3.51 2.60 16.87; Ge126 -1.30 -0.92 16.64; O129 -0.11 -2.37 16.60; O130 2.29 -0.63 16.61; O133 -0.03 2.33 16.78; O138 -2.28 0.73 16.81; O139 0.14 -0.17 18.15; O140 2.30 1.71 17.88; O144 -2.33 -1.66 17.89; H146 0.72 -0.97 18.46; H148 -0.17 0.34 18.92"}, "run_times": ["search for the lowest product with the learned potential PET-MAD and D3(BJ), 3 runs (146 to 148 atoms): 302 to 447 s each on 16 vCPUs (AMD EPYC, Intel Xeon).", "r²SCAN+rVV10 relaxation in VASP, with the learned potential PET-MAD choosing the steps, 11 runs (144 to 148 atoms): 666 to 1,658 s each on 32 vCPUs (AMD EPYC, Intel Xeon).", "r²SCAN+rVV10 single point in VASP, after a rough start in RPBE, 15 runs (144 to 148 atoms): 442 to 4,261 s each on 32 vCPUs (AMD EPYC, Intel Xeon).", "r²SCAN+rVV10 relaxation of a molecule in VASP, with the learned potential PET-MAD choosing the steps, 2 runs (2 to 3 atoms): 112 s each on 8 vCPUs (AMD EPYC).", "r²SCAN+rVV10 single point of a molecule in VASP, after a rough start in RPBE, 2 runs (2 to 3 atoms): 94 to 122 s each on 8 vCPUs (AMD EPYC).", "relaxations with the learned potential PET-MAD and D3(BJ), 3 runs (145 to 148 atoms): 289 to 752 s each on 8 vCPUs (AMD EPYC).", "search for the step's paths with the learned potential PET-MAD and D3(BJ) (148 atoms): 817 s on 16 vCPUs (AMD EPYC).", "starts for a second search with the learned potential PET-MAD and D3(BJ) (148 atoms): 449 s on 8 vCPUs (AMD EPYC).", "searches for saddles and their ends with a learned potential, and not DFT (148 atoms): 22 s on one shared H100.", "single points on a second search's paths with the learned potential PET-MAD and D3(BJ) (148 atoms): 62 s on 4 vCPUs (AMD EPYC).", "r²SCAN+rVV10 search for saddles and their ends in VASP, with the learned potential PET-MAD choosing the steps, 2 runs (148 atoms): 6,100 to 6,623 s each on 32 vCPUs (AMD EPYC).", "first guesses at the step's saddles with the learned potential PET-MAD and D3(BJ) (148 atoms): 408 s on 16 vCPUs (Intel Xeon).", "relaxations with a learned potential, and not DFT (145 atoms): 4 s on one shared H100.", "checks of the proposed structures with the learned potential PET-MAD and D3(BJ) (148 atoms): 55 s on 8 vCPUs (AMD EPYC).", "rev-vdW-DF2 single point in VASP, after a rough start in RPBE, 5 runs (145 to 148 atoms): 508 to 832 s each on 16 vCPUs (AMD EPYC, Intel Xeon).", "RPBE single point in VASP, after a rough start in RPBE, 5 runs (145 to 148 atoms): 369 to 704 s each on 16 vCPUs (AMD EPYC).", "HSE06-D3(BJ) single point in VASP, after a rough start in RPBE, 5 runs (145 to 148 atoms): 1,054 to 1,419 s each on 32 vCPUs (AMD EPYC).", "rev-vdW-DF2 single point of a molecule in VASP, after a rough start in RPBE (3 atoms): 47 s on 8 vCPUs (Intel Xeon).", "RPBE single point of a molecule in VASP, after a rough start in RPBE (3 atoms): 22 s on 8 vCPUs (Intel Xeon).", "HSE06-D3(BJ) single point of a molecule in VASP, after a rough start in RPBE (3 atoms): 23 s on 8 vCPUs (Intel Xeon).", "r²SCAN+rVV10 force constants by finite differences in VASP, 4 runs (145 to 148 atoms): 16,283 to 26,306 s each on 32 vCPUs (AMD EPYC, Intel Xeon).", "r²SCAN+rVV10 force constants by finite differences in VASP (3 atoms): 544 s on 8 vCPUs (Intel Xeon)."]}